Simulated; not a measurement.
{"formula": "C14H10ClN3Pt", "space_group": "C2/c", "property": "Bader charges", "method": {"name": "r²SCAN+rVV10, with Bader's analysis of the density", "program": "our DFT code", "known_error": "In our tests on over 100 crystals, our DFT code's and VASP's mean charges of an element differed by 0.01 e in the median, and by about 0.3 e at most, in perchlorates, where our DFT code's match a calculation with all the electrons."}, "notes": ["Sites are numbered by element in the order of the structure's list, and are given only where an element's atoms differ by 0.05 e or more.", "A Bader charge is not an oxidation state: in a salt it's usually smaller, and in an alloy it also counts how the atoms share the space.", "Our own script averages the atoms' charges, and gives any maximum of the density on a bond between two like atoms of a non-metal or metalloid to those atoms.", "The values leave out spin–orbit coupling.", "The remaining notes are on the crystal's structure and ground state.", "In a crystal of molecules, the gap in r²SCAN+rVV10 was typically 35 to 45% narrower than by G₀W₀ in our tests."], "structure": {"cell": {"a": 10.851, "b": 13.312, "c": 8.478, "beta": 99.57}, "sites": [["Pt", "4e", 0, 0.0757, 0.25], ["C", "8f", 0.0511, 0.2224, 0.7087], ["C", "8f", 0.0816, 0.1209, 0.6845], ["C", "8f", 0.1597, 0.4794, 0.5168], ["C", "8f", 0.1675, 0.0575, 0.6175], ["C", "8f", 0.1828, 0.4185, 0.0025], ["C", "8f", 0.2192, 0.1107, 0.0732], ["C", "8f", 0.2343, 0.4099, 0.456], ["N", "4e", 0, 0.9344, 0.25], ["N", "8f", 0.1463, 0.0445, 0.1325], ["H", "8f", 0.0972, 0.2878, 0.671], ["H", "8f", 0.0842, 0.4542, 0.5763], ["H", "8f", 0.1269, 0.3622, 0.0503], ["H", "8f", 0.1961, 0.1889, 0.0887], ["H", "8f", 0.2171, 0.3301, 0.4627], ["Cl", "4e", 0, 0.2514, 0.25]], "relaxed_in": "r²SCAN+rVV10", "starting_structure": "a measured one from the Crystallography Open Database"}, "values": {"mean_charges_e": {"Pt": 0.79, "C": 0.19, "N": -1.24, "H": 0.08, "Cl": -0.62}, "charges_of_unlike_sites_e": {"C1": -0.03, "C2": 0.46, "C3": -0.03, "C4": 0.45, "C5": -0.02, "C6": 0.52, "C7": 0.01}, "mean_basin_volumes_Å3": {"Pt": 20.3, "C": 10.4, "N": 10.8, "H": 6.6, "Cl": 33.3}}, "ground_state": {"method": "r²SCAN+rVV10", "program": "our DFT code", "energy_above_hull_meV_per_atom": 236, "magnetic_order": "none"}, "run_times": {"this_property": ["Our DFT code, r²SCAN+rVV10 single point with Bader charges (58 atoms, 75 k-points): 40 s on 16 vCPUs (Intel Xeon)."]}}